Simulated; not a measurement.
{"material": "amorphous SiO₂/largely crystalline HfO₂ with an oxide layer of 75% Ac and 25% Ce", "family": "dipole layers between amorphous silica and largely crystalline hafnia", "design": {"dopant": "Ac", "codopant": "Ce", "share": 25}, "added_cations_1e14_per_cm2": {"Ac": 5.44, "Ce": 1.81}, "method": "Learned potentials made this structure. NEP89 quenched the two films, and PET-MAD relaxed them, and then, with every mass set to 25 u, melted the middle of the stack at 5000 K, held it at 3200 K for 4.5 ps, cooled it to 1400 K in 9 ps and then to 100 K, and relaxed it. r²SCAN at 500 eV (PAW, Γ point, dipole correction) then relaxed it for up to 12 steps, towards 0.12 eV/Å. Atoms tagged 0 stayed where the potentials put them, and those tagged 2 moved as one body. The undoped stacks' and crystalline oxides' values were calculated beforehand in the DFT code, with the same PAW files. A threshold shift is the vacuum step of a blank, which is the same stack with a layer of HfO₂, less this stack's.", "check_against_measurements": "This method missed its check: for six elements, differences between mean shifts were 0.32 V off, where 0.25 was allowed and predicting no change gives 0.44. That supports a large change's direction, and not its size. The other quantities are unchecked. No measured shift was compared for Ac. No measured shift was compared for Ce.", "limits": "There is no silicon channel, gate metal or fixed charge, and the layer was put at the interface by hand. The potentials have no explicit long-range electrostatics. PET-MAD's energies favour large dipoles more than r²SCAN's do, so it probably exaggerates differences between layers. The slab's free faces can set its gap. The melt's height is fixed by an assumed volume for each oxide, which the added thickness mostly repeats.", "note": "This is one small glass. Its step scatters from glass to glass by 0.6 to 1.2 V, depending on the layer, so only the mean of many is a prediction. A state's shares are as the DFT code divides it among the atoms, and another division would give other shares.", "zero_of_the_shifts": "The blank only adds HfO₂ to HfO₂, which should shift nothing, yet its vacuum step lies 0.26 ± 0.05 V from that of the stack with no layer, for an unknown cause. So the zero of these shifts is unsure by about that much, and those from the blank were mostly more negative than the measured ones.", "threshold_shift_of_all_cells_V": {"mean": -0.518, "standard_error": 0.067, "cells": 126, "mean_from_the_stack_with_no_layer": -0.249}, "r2SCAN": {"vacuum_step_hafnia_less_silica_eV": -1.311, "slab_gap_eV": 1.761, "highest_filled_state_shares": {"O": 0.95, "Si": 0.04, "Hf": 0.0, "Ac": 0.01, "Ce": 0.0}, "lowest_empty_state_shares": {"O": 0.04, "Si": 0.0, "Hf": 0.0, "Ac": 0.0, "Ce": 0.96}, "threshold_shift_V": -0.281, "largest_force_left_eV_per_angstrom": 0.116, "dopants": {"Ac": {"effective_coordination_number": 5.89, "oxygen_bond_angstrom": 2.568, "share_of_its_oxygens_on_Si": 0.56, "share_of_its_oxygens_on_Hf": 0.48}, "Ce": {"effective_coordination_number": 5.5, "oxygen_bond_angstrom": 2.269, "share_of_its_oxygens_on_Si": 0.23, "share_of_its_oxygens_on_Hf": 0.77}}, "Si_O_Si_bridges": 42, "oxygens_on_one_Si": 12, "O_O_bonds": 0}, "structure_from_the_learned_potentials": {"cell_angstrom": [10.5, 10.5, 30.0], "elements": "O O O Si O Si O Si O O O Si Si O Si O Si O O Si O O O Si Si O O O Si Si O Si O Si O Si O Si O Si O O Si O Si O O O O Si O O O O O O O O O O Si O Si O Si O O O O O Si O O O O O Hf O Hf Hf Hf Hf O O O O Hf O O Hf O O Hf O O Hf O O Hf O O O Hf O O O O Hf O Hf Hf O O O Hf O Hf O Hf O Hf O O Hf O O O O O O O O O O Hf Hf O Hf O Hf O O Hf O O O Ac O O Ac Ac O Ac O O Ce O O Ac Ac Ce O O O O", "tags": "000101100101110000010110110111000110101010011011010010101100001101010001111121112211212122222212221121112121221222111212111222212112112122122112111111111111111111111", "positions_angstrom": [[5.747, 2.725, 7.81], [1.735, 3.892, 5.841], [0.318, 4.396, 7.988], [6.072, 3.322, 9.339], [6.294, 5.914, 7.67], [5.538, 1.564, 11.643], [2.006, 3.626, 10.08], [0.259, 4.372, 6.361], [9.318, 0.576, 5.58], [6.108, 2.031, 13.107], [5.131, 6.697, 5.574], [0.256, 6.71, 11.374], [1.054, 4.753, 9.401], [10.39, 2.236, 12.804], [8.843, 1.992, 6.24], [10.344, 5.91, 5.957], [7.461, 5.685, 8.772], [9.013, 8.357, 6.22], [1.593, 8.544, 7.944], [5.691, 8.875, 11.632], [6.5, 4.325, 5.619], [5.575, 8.774, 9.994], [10.443, 10.082, 12.353], [5.953, 2.95, 6.221], [1.689, 7.711, 9.284], [7.156, 8.301, 12.054], [3.918, 0.04, 8.807], [0.033, 5.294, 10.568], [0.584, 2.01, 14.255], [4.26, 8.966, 9.105], [9.634, 3.344, 5.75], [9.035, 6.769, 6.422], [1.346, 0.962, 8.612], [2.503, 2.655, 11.37], [5.38, 10.442, 11.894], [6.416, 5.857, 6.041], [0.401, 7.901, 10.225], [2.049, 9.017, 6.461], [6.352, 2.023, 10.32], [10.226, 0.905, 8.643], [7.415, 6.436, 10.238], [4.352, 7.884, 7.913], [3.193, 3.701, 6.57], [2.003, 6.116, 9.172], [7.732, 6.767, 11.8], [0.735, 9.336, 5.604], [2.982, 8.413, 10.037], [2.16, 1.475, 14.116], [9.304, 1.963, 7.809], [7.559, 1.418, 13.717], [8.743, 6.346, 7.994], [9.842, 10.011, 7.916], [5.582, 2.781, 20.919], [4.4, 3.028, 5.656], [9.358, 6.99, 12.179], [3.531, 5.275, 7.05], [5.077, 4.366, 10.063], [7.255, 5.734, 12.912], [7.236, 1.981, 5.905], [2.794, 10.474, 6.569], [9.833, 9.723, 6.316], [7.792, 6.409, 5.466], [9.859, 1.006, 11.804], [8.286, 1.124, 12.264], [3.943, 6.858, 6.677], [9.784, 1.072, 10.184], [7.516, 4.09, 9.089], [1.561, 6.853, 12.284], [2.828, 7.73, 5.863], [3.059, 2.506, 7.692], [2.815, 0.906, 7.921], [4.514, 8.035, 12.333], [1.504, 10.282, 17.339], [6.793, 5.178, 19.679], [7.835, 5.665, 16.745], [9.214, 6.057, 19.364], [0.362, 5.659, 24.103], [7.221, 7.703, 18.461], [5.964, 5.538, 17.648], [0.462, 1.936, 20.298], [2.113, 8.323, 22.999], [7.36, 5.66, 24.103], [2.163, 0.526, 20.316], [8.107, 2.568, 14.744], [7.362, 6.912, 22.52], [1.906, 8.209, 20.844], [9.111, 8.323, 23.002], [5.563, 7.838, 20.723], [7.359, 4.188, 22.716], [5.608, 3.072, 23.005], [0.36, 9.438, 22.716], [9.109, 4.512, 24.531], [7.362, 0.407, 24.109], [7.359, 1.661, 22.528], [4.817, 0.53, 19.029], [0.361, 0.406, 24.11], [5.615, 9.76, 24.531], [2.111, 4.51, 24.533], [2.418, 4.24, 18.81], [10.255, 0.336, 19.318], [7.364, 9.44, 22.712], [3.965, 9.408, 16.102], [5.301, 2.01, 17.52], [9.186, 2.939, 20.836], [5.606, 1.704, 24.482], [3.589, 5.569, 14.357], [2.109, 6.952, 24.471], [0.24, 6.846, 20.381], [5.611, 6.955, 24.473], [3.86, 5.659, 24.101], [2.48, 0.158, 15.734], [3.857, 4.186, 22.713], [9.109, 9.758, 24.534], [9.112, 1.702, 24.482], [1.448, 9.557, 19.148], [5.082, 7.054, 16.774], [7.323, 3.329, 20.177], [2.108, 1.7, 24.484], [7.46, 7.021, 20.329], [5.608, 4.514, 24.527], [9.136, 7.19, 17.472], [4.24, 5.647, 19.009], [8.942, 9.038, 16.735], [2.109, 3.069, 23.008], [0.36, 6.911, 22.518], [3.861, 6.912, 22.518], [2.113, 9.757, 24.529], [6.432, 0.39, 17.002], [9.113, 6.953, 24.475], [0.774, 3.081, 18.711], [1.906, 5.732, 20.089], [0.36, 1.659, 22.526], [2.414, 4.865, 16.896], [3.338, 8.421, 18.733], [9.109, 3.071, 23.007], [3.666, 7.09, 20.238], [3.858, 1.66, 22.526], [5.614, 8.323, 22.999], [10.089, 6.765, 15.724], [3.863, 0.407, 24.109], [3.865, 9.439, 22.715], [2.24, 3.002, 20.866], [3.849, 1.655, 20.417], [0.361, 4.186, 22.716], [10.492, 0.804, 15.187], [0.38, 7.858, 18.588], [8.882, 0.867, 17.1], [5.368, 3.923, 16.682], [7.197, 2.535, 18.424], [2.748, 7.183, 15.998], [3.927, 5.652, 11.853], [1.69, 1.287, 11.349], [8.841, 4.808, 14.689], [0.647, 3.454, 14.99], [4.04, 2.074, 11.349], [3.091, 3.677, 15.077], [9.099, 8.074, 20.926], [3.761, 1.745, 16.198], [9.556, 8.965, 14.336], [2.346, 9.711, 12.287], [5.396, 9.138, 17.761], [1.761, 9.094, 14.555], [3.878, 2.871, 18.794], [2.621, 3.738, 12.589], [7.718, 0.03, 14.522]]}, "structure_after_r2SCAN": {"cell_angstrom": [10.5, 10.5, 30.0], "elements": "O O O Si O Si O Si O O O Si Si O Si O Si O O Si O O O Si Si O O O Si Si O Si O Si O Si O Si O Si O O Si O Si O O O O Si O O O O O O O O O O Si O Si O Si O O O O O Si O O O O O Hf O Hf Hf Hf Hf O O O O Hf O O Hf O O Hf O O Hf O O Hf O O O Hf O O O O Hf O Hf Hf O O O Hf O Hf O Hf O Hf O O Hf O O O O O O O O O O Hf Hf O Hf O Hf O O Hf O O O Ac O O Ac Ac O Ac O O Ce O O Ac Ac Ce O O O O", "tags": "000101100101110000010110110111000110101010011011010010101100001101010001111121112211212122222212221121112121221222111212111222212112112122122112111111111111111111111", "positions_angstrom": [[5.747, 2.725, 7.81], [1.735, 3.892, 5.841], [0.318, 4.396, 7.988], [6.061, 3.338, 9.328], [6.294, 5.914, 7.67], [5.422, 1.582, 11.538], [1.95, 3.653, 10.08], [0.259, 4.372, 6.361], [9.318, 0.576, 5.58], [5.914, 2.116, 13.006], [5.131, 6.697, 5.574], [0.145, 6.699, 11.331], [1.013, 4.771, 9.4], [10.092, 2.239, 12.6], [8.843, 1.992, 6.24], [10.344, 5.91, 5.957], [7.461, 5.685, 8.772], [9.013, 8.357, 6.22], [1.593, 8.544, 7.944], [5.613, 8.913, 11.624], [6.5, 4.325, 5.619], [5.548, 8.783, 9.988], [10.235, 10.042, 12.251], [5.953, 2.95, 6.221], [1.642, 7.713, 9.29], [7.104, 8.355, 12.042], [3.918, 0.04, 8.807], [-0.07, 5.296, 10.508], [0.229, 2.036, 14.076], [4.23, 8.961, 9.106], [9.634, 3.344, 5.75], [9.035, 6.769, 6.422], [1.346, 0.962, 8.612], [2.425, 2.624, 11.318], [5.279, 10.477, 11.854], [6.416, 5.857, 6.041], [0.315, 7.904, 10.188], [2.049, 9.017, 6.461], [6.332, 2.019, 10.278], [10.226, 0.905, 8.643], [7.367, 6.505, 10.176], [4.352, 7.884, 7.913], [3.193, 3.701, 6.57], [1.962, 6.126, 9.171], [7.603, 6.798, 11.74], [0.735, 9.336, 5.604], [2.944, 8.409, 10.028], [1.776, 1.449, 13.982], [9.304, 1.963, 7.809], [7.278, 1.422, 13.664], [8.743, 6.346, 7.994], [9.842, 10.011, 7.916], [4.904, 2.778, 20.739], [4.4, 3.028, 5.656], [9.23, 6.904, 12.158], [3.531, 5.275, 7.05], [5.076, 4.391, 10.03], [6.945, 5.782, 12.774], [7.236, 1.981, 5.905], [2.794, 10.474, 6.569], [9.833, 9.723, 6.316], [7.792, 6.409, 5.466], [9.59, 0.933, 11.73], [8.039, 0.947, 12.267], [3.943, 6.858, 6.677], [9.645, 1.047, 10.13], [7.516, 4.09, 9.089], [1.466, 6.834, 12.206], [2.828, 7.73, 5.863], [3.059, 2.506, 7.692], [2.815, 0.906, 7.921], [4.45, 8.058, 12.309], [0.884, 10.202, 17.21], [6.14, 5.161, 19.491], [7.242, 5.697, 16.563], [8.552, 6.013, 19.222], [-0.324, 5.637, 23.913], [6.595, 7.725, 18.311], [5.38, 5.523, 17.467], [-0.215, 1.914, 20.109], [1.427, 8.301, 22.808], [6.675, 5.638, 23.913], [1.495, 0.518, 20.141], [7.869, 2.557, 14.676], [6.676, 6.89, 22.329], [1.233, 8.184, 20.674], [8.425, 8.301, 22.811], [4.892, 7.822, 20.539], [6.673, 4.166, 22.525], [4.922, 3.05, 22.815], [-0.326, 9.416, 22.525], [8.424, 4.49, 24.34], [6.676, 0.385, 23.919], [6.673, 1.639, 22.337], [4.191, 0.507, 18.91], [-0.325, 0.384, 23.919], [4.93, 9.738, 24.34], [1.425, 4.488, 24.342], [1.747, 4.194, 18.653], [9.585, 0.298, 19.176], [6.678, 9.418, 22.522], [3.395, 9.438, 16.025], [4.688, 1.982, 17.425], [8.524, 2.928, 20.66], [4.92, 1.682, 24.291], [3.195, 5.582, 14.384], [1.423, 6.93, 24.28], [-0.425, 6.8, 20.211], [4.925, 6.933, 24.283], [3.174, 5.637, 23.911], [1.874, 0.17, 15.635], [3.172, 4.164, 22.523], [8.423, 9.736, 24.343], [8.426, 1.68, 24.291], [0.747, 9.538, 19.015], [4.519, 7.072, 16.654], [6.662, 3.323, 20.028], [1.422, 1.678, 24.294], [6.797, 7.007, 20.145], [4.922, 4.492, 24.337], [8.529, 7.208, 17.309], [3.601, 5.64, 18.81], [8.346, 9.019, 16.578], [1.423, 3.047, 22.818], [-0.325, 6.889, 22.328], [3.175, 6.89, 22.328], [1.427, 9.735, 24.338], [5.787, 0.38, 16.857], [8.427, 6.931, 24.285], [0.098, 3.035, 18.506], [1.249, 5.704, 19.909], [-0.325, 1.637, 22.336], [1.805, 4.798, 16.759], [2.682, 8.368, 18.547], [8.423, 3.049, 22.817], [3.002, 7.055, 20.041], [3.172, 1.638, 22.336], [4.928, 8.301, 22.809], [9.632, 6.784, 15.65], [3.177, 0.385, 23.918], [3.18, 9.417, 22.524], [1.554, 2.99, 20.684], [3.181, 1.632, 20.24], [-0.325, 4.164, 22.526], [10.127, 0.862, 15.056], [-0.262, 7.81, 18.438], [8.262, 0.901, 16.87], [4.764, 3.892, 16.531], [6.571, 2.536, 18.284], [2.088, 7.186, 16.021], [3.871, 5.652, 11.877], [1.626, 1.262, 11.296], [8.497, 4.851, 14.561], [0.294, 3.506, 14.746], [3.963, 2.101, 11.149], [2.68, 3.7, 14.982], [8.435, 8.054, 20.744], [3.164, 1.734, 16.12], [9.149, 8.995, 14.199], [2.155, 9.656, 12.261], [4.789, 9.114, 17.616], [1.27, 9.068, 14.478], [3.222, 2.854, 18.64], [2.568, 3.656, 12.579], [7.284, 0.08, 14.543]]}, "run_times": ["melt and quench of 2 cells with the learned potential PET-MAD, 64 runs (165 atoms): 2,107 to 7,137 s each on 4 vCPUs (AMD EPYC, Intel Xeon).", "r²SCAN relaxation, 128 runs (165 atoms): 450 to 18,720 s each on 16 vCPUs (AMD EPYC, Intel Xeon).", "HSE06 single point, 4 runs (165 atoms): 809 to 3,202 s each on 16 vCPUs (AMD EPYC, Intel Xeon)."]}